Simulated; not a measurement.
{"formula": "AuRhS2", "space_group": "R-3m", "property": "Seebeck coefficient against doping and temperature", "of": {"carriers": "electrons"}, "method": {"name": "Boltzmann equation at a constant relaxation time, on r²SCAN's bands with spin–orbit coupling", "program": "The DFT code and BoltzTraP2 26.3.1", "known_error": "In our tests on 18 doped crystals with gaps under 1 eV in r²SCAN, it missed 76 measured coefficients by 24 μV/K in the median, and nine in ten by under 100."}, "notes": ["BoltzTraP2 interpolated the bands from 522 k-points that symmetry leaves distinct, and misses further points near the edges by about 1 meV.", "Each mass is that of one parabolic band with as many electrons and the same conductivity or Seebeck coefficient. Those are of the electrons alone, and count the undoped crystal's own among them.", "The values without an axis are for grains of all orientations side by side.", "While one sign of carrier conducts, the coefficient depends on how the relaxation time changes with energy, and not on its length. The second set of values has scattering in proportion to the density of states, which in doped crystals missed measurements by more, nearly always falling short, and sometimes had the wrong sign.", "Doping only moves the Fermi level in the static crystal's bands, which is crude at 10²¹ per cm³. Phonon drag and polarons are left out, and whether the crystal can be so doped or so heated isn't calculated."], "caution": "Some of these results are doubtful; see the notes after them.", "structure": {"cell": {"a": 3.548, "c": 20.897}, "sites": [["Au", "3a", 0, 0, 0], ["Rh", "3b", 0, 0, 0.5], ["S", "6c", 0, 0, 0.1099]], "relaxed_in": "r²SCAN", "starting_structure": "a calculated one from the Open Quantum Materials Database"}, "values": {"net_doping_per_cm3": [1e+18, 1e+19, 1e+20, 1e+21], "seebeck_coefficient_microvolt_per_K": {"300 K": [-528, -332, -151, -43], "600 K": [-620, -424, -233, -85], "900 K": [-398, -468, -288, -124]}, "seebeck_coefficient_with_scattering_by_density_of_states_microvolt_per_K": {"300 K": [-476, -281, -110, -19], "600 K": [-566, -369, -181, -39], "900 K": [-486, -415, -227, -62]}, "seebeck_coefficient_by_axis_microvolt_per_K": {"a": {"300 K": [-528, -332, -151, -43], "600 K": [-621, -425, -233, -87], "900 K": [-439, -473, -290, -127]}, "c": {"300 K": [-528, -331, -150, -42], "600 K": [-618, -423, -232, -84], "900 K": [-351, -463, -286, -120]}}, "conductivity_over_relaxation_time_1e18_per_ohm_m_s": {"300 K": [0.075, 0.74, 7.3, 64], "600 K": [0.071, 0.71, 7.0, 62], "900 K": [0.17, 0.69, 6.6, 59]}, "conductivity_over_relaxation_time_by_axis_1e18_per_ohm_m_s": {"a": {"300 K": [0.061, 0.61, 6.0, 53], "600 K": [0.058, 0.58, 5.7, 51], "900 K": [0.14, 0.57, 5.4, 50]}, "c": {"300 K": [0.1, 1.0, 9.9, 85], "600 K": [0.096, 0.96, 9.4, 83], "900 K": [0.25, 0.93, 8.8, 78]}}, "undoped_seebeck_coefficient_microvolt_per_K": {"600 K": -428, "900 K": -292}, "undoped_seebeck_coefficient_with_scattering_by_density_of_states_microvolt_per_K": {"600 K": -693, "900 K": -464}, "undoped_seebeck_coefficient_by_axis_microvolt_per_K": {"a": {"600 K": -520, "900 K": -351}, "c": {"600 K": -331, "900 K": -227}}, "undoped_conductivity_over_relaxation_time_1e18_per_ohm_m_s": {"600 K": 0.0051, "900 K": 0.15}, "undoped_conductivity_over_relaxation_time_by_axis_1e18_per_ohm_m_s": {"a": {"600 K": 0.0039, "900 K": 0.11}, "c": {"600 K": 0.0074, "900 K": 0.21}}, "undoped_carriers_of_each_sign_per_cm3": {"600 K": 5.5e+16, "900 K": 1.6e+18}, "fermi_level_above_the_conduction_band_bottom_eV": {"300 K": [-0.09, -0.03, 0.05, 0.25], "600 K": [-0.24, -0.12, 0.01, 0.24], "900 K": [-0.36, -0.24, -0.05, 0.21]}, "conductivity_mass_in_electron_masses": {"300 K": [0.38, 0.38, 0.39, 0.44], "600 K": [0.4, 0.4, 0.4, 0.46], "900 K": [0.42, 0.42, 0.43, 0.48]}, "seebeck_mass_in_electron_masses": {"300 K": [1.3, 1.3, 1.3, 1.4], "600 K": [1.4, 1.4, 1.4, 1.5], "900 K": [1.4, 1.4, 1.4, 1.6]}, "highest_power_factor_over_relaxation_time_1e10_W_per_m_K2_s": {"300 K": 17, "600 K": 47, "900 K": 91}, "doping_at_that_power_factor_per_cm3": {"300 K": 1e+20, "600 K": 4e+20, "900 K": 1e+21}, "seebeck_coefficient_at_that_power_factor_microvolt_per_K": {"300 K": -133, "600 K": -129, "900 K": -124}, "gap_of_these_bands_eV": 0.89}, "ground_state": {"method": "r²SCAN", "program": "dft", "energy_above_hull_meV_per_atom": 0, "magnetic_order": "none"}, "notes_on_the_results": {"notes": ["The undoped crystal's own electrons and holes change the coefficient by 10 μV/K or more up to 10¹⁹ per cm³ at 900 K, and the second set's often at heavier doping and lower temperature too. Those values hang on the gap, and on giving electrons and holes the same relaxation time. r²SCAN usually makes a gap too narrow. HSE06 gives these bands a gap of 1.53 eV.", "The bands have a gap of 0.89 eV, against a gap of 0.92 eV without spin–orbit coupling.", "Within 0.3 eV of their bottom, the conduction bands have minima at a point near k = (0, 0.32, 0.86) (6 valleys). Here k is in the reciprocal axes of the conventional cell. Valleys with a barrier of under 15 meV between them count as one.", "The undoped values hang on the gap, and the coefficient above all on the assumption that electrons and holes have the same relaxation time. At 600 K they hold only for a perfect crystal, since a real one's defects can outnumber so few carriers. At 300 K the gap is too wide for the sums to give them.", "The highest power factor is sought among the dopings of 10¹⁷ to 10²¹ per cm³ that give the coefficient the carriers' own sign, and leave the Fermi level within 0.5 eV of the gap. At 900 K it is still rising at one of those limits.", "The remaining notes are on the crystal's structure and ground state.", "At its size, the gap in r²SCAN is typically 20 to 40% too narrow, by our tests, and can be under half the real one."]}, "run_times": {"this_property": ["r²SCAN+SOC single point with band energies (4 atoms, 196 k-points, bands at 66 k-points): 11 s on 4 vCPUs (Intel Xeon).", "r²SCAN+SOC single point with band energies, 2 runs (4 atoms, 196 k-points): 9 s (bands at 237 k-points) and 10 s (bands at 259 k-points) on 16 vCPUs (AMD EPYC).", "BoltzTraP2, band interpolation and Boltzmann transport (4 atoms, 5 bands, 522 irreducible k-points): 9 s on 4 vCPUs (AMD EPYC).", "BoltzTraP2, band interpolation and search for valleys (4 atoms, 5 bands, 522 irreducible k-points): 6 s on 4 vCPUs (AMD EPYC).", "Together these used 6.8 vCPU-minutes."]}}